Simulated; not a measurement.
{"formula": "CsTlBe2F8", "space_group": "C2/m", "property": "electric field gradients and quadrupole couplings", "method": {"name": "r²SCAN", "program": "dft", "known_error": "In our tests on 74 crystals, 83 quadrupole couplings of various elements lay typically 10% from the measured ones, and within 25% four times in five, though small ones can be far off."}, "notes": ["The gradients are for atoms at rest. Vzz is the tensor's principal value of largest size. A coupling is the size of eQVzz/h, for the isotope's tabulated quadrupole moment Q (Stone, IAEA, INDC(NDS)-0833, 2021). A site's number counts its element's sites in the structure's order.", "Spin–orbit coupling is left out, which can move the gradients at and beside Tl. In our tests it moved some heavy elements' by next to nothing, and Bi's in Bi₂Se₃ by over half.", "We haven't compared a gradient at Tl with measurement, so the known error doesn't cover it.", "The remaining notes are on the crystal's structure and ground state.", "The gap of a halide in r²SCAN is typically 25 to 35% too narrow, by our tests."], "structure": {"cell": {"a": 8.258, "b": 5.466, "c": 8.759, "beta": 96.75}, "sites": [["Cs", "2a", 0, 0, 0], ["Tl", "2c", 0, 0, 0.5], ["Be", "4i", 0.3869, 0, 0.6994], ["F", "4i", 0.2629, 0, 0.5481], ["F", "4i", 0.3187, 0, 0.8482], ["F", "8j", 0.0026, 0.2671, 0.3167]], "relaxed_in": "r²SCAN", "starting_structure": "a calculated one from the Alexandria database"}, "values": {"sites": {"Cs": {"Vzz_1e21_V_per_m2": -6.3, "asymmetry": 0.7, "isotope": "133Cs", "quadrupole_coupling_size_MHz": 0.523, "highest_NQR_line_MHz": 0.106}, "Tl": {"Vzz_1e21_V_per_m2": -5.05, "asymmetry": 0.44}, "Be": {"Vzz_1e21_V_per_m2": -0.43, "asymmetry": 0.13, "Vzz_axis": "towards a neighbouring F", "isotope": "9Be", "quadrupole_coupling_size_MHz": 0.545, "highest_NQR_line_MHz": 0.273}, "F1": {"Vzz_1e21_V_per_m2": 11.5, "asymmetry": 0.37}, "F2": {"Vzz_1e21_V_per_m2": 5.45, "asymmetry": 0.03}, "F3": {"Vzz_1e21_V_per_m2": 10.9, "asymmetry": 0.37}}}, "ground_state": {"method": "r²SCAN", "program": "dft", "energy_above_hull_meV_per_atom": 29, "magnetic_order": "none"}, "run_times": {"this_property": ["r²SCAN single point with electric field gradients (12 atoms, 243 k-points): 23 s on 4 vCPUs (Intel Xeon)."]}}